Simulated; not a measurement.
{"formula": "Ca3BiP", "space_group": "Pmmn", "property": "orbital make-up of the electronic states", "method": {"name": "r²SCAN+rVV10, with Löwdin's projections of the states", "program": "our DFT code", "known_error": "In our tests on 61 crystals, our DFT code and VASP agreed within 0.05 eV on a centre and 1 point on a share nine times in ten, but another choice of orbitals often changes a share by 10 to 60% of itself, and typically moves a centre by 0.1 eV, or by 0.3 for an early metal's d and 0.7 for a metal's p."}, "notes": ["Our DFT code projects the states on free atoms' orbitals, made orthogonal by Löwdin's method, and our own script averages over energy, so counts and shares are approximate.", "A shell's centre is the mean energy of the middle 80% of its filled states, over all its element's atoms, and its marks are the means around their 10% and 90% points. Its count includes its share of the bonds, so a formally empty shell has one too.", "Energies are from the valence-band top, and states are counted down to −17 eV. A shell may have gaps between its marks, so its centre is a mean and needn't be a level. Weight in a distant band can pull a mark far out, and the centre too.", "The shares of the highest filled and the lowest empty state are means over any states that are degenerate with them. Those within 0.3 eV can differ, since a flatter band nearby can outweigh that state.", "The rest of the states lies in shells that aren't named, such as most elements' outer s, or in no orbital, as between the atoms. Most metals' empty p shells aren't projected on, so their neighbours' counts and shares take in part of that weight.", "The empty d shell of Ca is projected on for the shares, and not for the counts.", "The d shell of Ca is wide enough to take in part of the neighbours' states, so its weight in the filled states can be too high.", "These states are calculated without spin–orbit coupling, which would split Bi 6p, and could mix or swap the make-up of the band edges.", "The remaining notes are on the crystal's structure and ground state.", "The ground state's two gaps alone don't show whether spin–orbit coupling has inverted the bands.", "Without spin–orbit coupling, the gap in r²SCAN+rVV10 of a compound of Pb, Bi or Po can be far wider than the real one, as it is in PbTe and Bi₂Te₃.", "With spin–orbit coupling a gap in r²SCAN+rVV10 is usually too narrow, unless the bands are inverted, so it needn't be nearer the real one than the gap without."], "caution": "The crystal's structure or ground state is in some doubt; see the notes after the results.", "structure": {"origin_choice": 2, "cell": {"a": 4.54, "b": 7.121, "c": 9.041}, "sites": [["Ca", "2a", 0.25, 0.25, 0.0764], ["Ca", "4e", 0.25, 0.0077, 0.6569], ["Bi", "2b", 0.25, 0.75, 0.1525], ["P", "2a", 0.25, 0.25, 0.3957]], "relaxed_in": "r²SCAN+rVV10", "starting_structure": "a calculated one from the Alexandria database"}, "values": {"filled_shells": {"Bi 6s": {"electrons_per_atom": 1.8, "centre_eV": -9.83, "lower_mark_eV": -10.1, "upper_mark_eV": -9.1}, "Bi 6p": {"electrons_per_atom": 4.9, "centre_eV": -1.18, "lower_mark_eV": -2.6, "upper_mark_eV": -0.3}, "P 3p": {"electrons_per_atom": 5.0, "centre_eV": -1.74, "lower_mark_eV": -2.7, "upper_mark_eV": -0.8}}, "shares_within_0.3_eV_of_the_valence_band_top_percent": {"Bi 6p": 60, "Ca 3d": 23, "P 3p": 13, "the rest": 3}, "shares_within_0.3_eV_of_the_conduction_band_bottom_percent": {"Ca 3d": 69, "Bi 6p": 2, "P 3p": 2, "the rest": 26}, "shares_of_the_highest_filled_state_percent": {"Bi 6p": 44, "P 3p": 30, "Ca 3d": 22, "the rest": 3}, "shares_of_the_lowest_empty_state_percent": {"Ca 3d": 65, "Bi 6p": 7, "the rest": 28}}, "ground_state": {"method": "r²SCAN+rVV10", "program": "our DFT code", "energy_above_hull_meV_per_atom": 16, "magnetic_order": "none"}, "notes_on_the_results": {"notes": ["The remaining notes are on the crystal's structure and ground state.", "The crystal lies 16 meV per atom above another structure of this formula, one from OQMD in space group Pnma."]}, "run_times": {"this_property": ["Our DFT code, r²SCAN+rVV10 single point with density of states, 2 runs (10 atoms, 112 k-points, 576-point k-mesh for the density of states): 23 s each on 16 vCPUs (AMD EPYC).", "Of these, the runs added for the analysis of the shells (methods run: r²SCAN+rVV10) used 6.1 vCPU-minutes.", "Of these, the runs added for the analysis of the band edges (methods run: r²SCAN+rVV10) used 6.1 vCPU-minutes.", "A calculation may also rest on runs that weren't added for it."]}}